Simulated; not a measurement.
{"title": "Si(SiH₃)₄(g) + H* → Si(SiH₃)₃* + SiH₄(g), at a surface Ge atom on H-covered Ge(001)-2×1", "sort": "exchange with a surface group", "process": "epitaxy on Ge from the vapour, or its doping, pretreatment or contamination", "equation": "Si(SiH₃)₄(g) + H* → Si(SiH₃)₃* + SiH₄(g)", "surface": "H-covered Ge(001)-2×1: rows of dimers, eight to a cell. Each dangling bond bears H. The site is a surface Ge atom. In the equation, * marks a group on the surface.", "molecules": ["neopentasilane"], "series": [{"series": "exchange with a surface group, as the reaction changes (crystal: Ge; face: (001)-2×1; cover of the other sites: H; at a surface Ge atom)", "what_changes": "the reaction", "here": "Si(SiH₃)₄(g) + H* → Si(SiH₃)₃* + SiH₄(g)"}, {"series": "exchange with a surface group, as the crystal changes (reaction: Si(SiH₃)₄(g) + H* → Si(SiH₃)₃* + SiH₄(g); face: (001)-2×1; cover of the other sites: H)", "what_changes": "the crystal", "here": "Ge, at a surface Ge atom"}, {"series": "exchange with a surface group, as the face changes (reaction: Si(SiH₃)₄(g) + H* → Si(SiH₃)₃* + SiH₄(g); crystal: Ge; cover of the other sites: H; at a surface Ge atom)", "what_changes": "the face", "here": "(001)-2×1"}, {"series": "exchange with a surface group, as the site's atoms change (reaction: Si(SiH₃)₄(g) + H* → Si(SiH₃)₃* + SiH₄(g); crystal: Ge; face: (001)-2×1; cover of the other sites: H)", "what_changes": "the site's atoms", "here": "at a surface Ge atom"}], "method": {"slab": "The slab has 7 atomic layers, and was built at the bulk's r²SCAN+rVV10 lattice constants. Its lowest two layers are held, as is the underside's ending of H. The top's reconstruction and cover were chosen, and weren't tested against others. For this record DFT relaxed all but the 64 held atoms of the slab's 160 (Ge₁₁₂H₄₈), in a periodic cell of 16.00 by 16.00 Å at 90° (2.56 nm²) that is 30 Å high.", "dft": "Plane-wave PAW DFT in our DFT code, with a cutoff of 510 eV (around which the plane waves fade out), the single k-point (0.25, 0.25), Gaussian smearing of 0.02 eV and a dipole correction. Each gas is one molecule in a box, at the same cutoff. Structures were converged on r²SCAN+rVV10's own forces, to 0.03 eV/Å unless a doubt says otherwise, by our optimiser, in which a learned potential only chooses the next point. Each energy is then a single point with a search for lower electronic states, magnetic ones included. The values in HSE06-D3(BJ), rev-vdW-DF2, RPBE and ωB97M-V are such single points on r²SCAN+rVV10's structures, and not those methods' own minima or saddles. RPBE has no dispersion term, so can put a state that dispersion binds, as it does a large adsorbed molecule, far too high.", "search": "Paths were searched with the potential PET-MAD (PET-MAD-S 1.6, learned from r²SCAN without spin), with D3(BJ) added. From 1 choice of reacting atoms it relaxed 336 poses with the bonds half made, tried to climb from 53 of them to saddles, and drove the bonds from 78 other starts, and found 1 path. One of the lowest paths was then tried in DFT. A path, or another reaction altogether, may exist.", "warnings": "The optimiser's points go through the program's interface for dynamics, which can warn of a trajectory's energy whenever the search jumps to an unrelated structure. A real change of electronic state at a given structure shows against its single point, and is then listed as a doubt."}, "known_errors": ["This sort of step hasn't been checked against measurements. Where 17 of our saddles' energies from the gas were set against experiments, mostly for small molecules on silicon and metals, r²SCAN+rVV10 was off by 0.38 eV on average (70% of their mean size), and too low in 16. On the same structures the error was 0.30 eV (55%) in rev-vdW-DF2, 0.28 eV (51%) in RPBE.", "In 94 random steps of this kind, a second search with two to four times the tries found a path more than 0.1 eV lower, or one with no barrier, in 6, where barriers averaged 1.0 eV. Six slower ones hadn't ended, and neither search can find a mechanism that wasn't among its routes.", "On our structures, mostly of non-metals, VASP's single points repeated 133 of r²SCAN+rVV10's barriers to 0.008 eV on average (1% of their mean size), and 159 reaction energies to 0.012 eV (1%). A finer k-mesh moved such values by under 0.01 eV on average (under 1%), and by 0.17 eV at most.", "Energies are electronic ones, extrapolated to no smearing, with no zero-point, thermal or entropy terms and no spin–orbit coupling. They hold for this slab and coverage, and the slab's size wasn't varied for this case."], "reacting_bonds": {"where_the_product's_search_began": "the two bonds swap partners", "bonds_to_form": ["Si161–Ge11", "Si162–H159"], "bonds_to_break": ["Si161–Si162", "Ge11–H159"]}, "outcome": "No path for this step was found, so the barrier is unknown. One search ended thus: “The path has a hump, at which no saddle was found.” The product is the lowest that a separate search with the potential found, relaxed by DFT.", "values": [{"quantity": "barrier", "definition": "No path was found.", "eV": null}, {"quantity": "adsorption energy", "definition": "The energy of the adsorbed complex less that of the reactants apart. It's negative where the gas binds, before it reacts. Only places near the reacting sites were searched.", "eV": {"r²SCAN+rVV10": -0.53, "HSE06-D3(BJ)": -0.82, "rev-vdW-DF2": -0.52, "RPBE": 0.47, "ωB97M-V": -0.72}, "agreement": "The slab's 4 methods with dispersion agree on the sign, and span 0.30 eV, or 57% of r²SCAN+rVV10's value. RPBE, without dispersion, has the opposite sign to r²SCAN+rVV10."}, {"quantity": "reaction energy", "definition": "The energy of the products apart less that of the reactants apart. It's negative where the step releases energy.", "eV": {"r²SCAN+rVV10": -0.7, "HSE06-D3(BJ)": -0.99, "rev-vdW-DF2": -0.72, "RPBE": 0.16, "ωB97M-V": -0.89}, "agreement": "The slab's 4 methods with dispersion agree on the sign, and span 0.29 eV, or 41% of r²SCAN+rVV10's value. RPBE, without dispersion, has the opposite sign to r²SCAN+rVV10."}], "states": {"about": "All of these are r²SCAN+rVV10's, unless a key names another method. An atom's number is its place in the cell, and a bonded neighbour is any atom within about 1.3 times the sum of the covalent radii, which at a saddle can be a mere contact. Energies count from the surface before the step, with any arriving gas far away. Stiff vibrations are the harmonic ones above 1300 cm⁻¹, of the atoms around the reacting bonds alone. Bader's charges are left out where their basins were doubtful, and on a slab with covalent bonds between like atoms, where their signs can mislead. Löwdin's are on another scale, and are too positive by the electrons that their orbitals miss, as their mean shows. A slab's gap and edges are those of the whole thin slab at its k-points, surface states and underside included, so they aren't the material's own. Those points omit Γ, so they can overstate even the slab's gap, and serve only to compare states. Where a molecule has no bound empty level, its LUMO is a state of its box. The dipole is the whole cell's, and is positive where its positive end is on top.", "in_order": [{"state": "the surface before the step", "is": "a minimum", "lengths_Å": {"Ge11–H159": 1.54}, "stiff_vibrations_per_cm": [2051], "bonded_neighbours_Å": {"Ge11": "H159 1.54, Ge23 2.45, Ge27 2.45, Ge12 2.50", "H159": "Ge11 1.54"}, "loewdin_charges_e": {"Ge11": 0.1, "H159": -0.02, "mean of all atoms": 0.03}, "gap_eV": {"r²SCAN+rVV10": 1.78, "HSE06-D3(BJ)": 2.17}, "band_edges_from_the_vacuum_eV": {"r²SCAN+rVV10": {"highest_filled": -5.12, "lowest_empty": -3.34}, "HSE06-D3(BJ)": {"highest_filled": -5.29, "lowest_empty": -3.12}}, "dipole_e_Å": 0.2}, {"state": "the arriving gas", "is": "a molecule of Si₅H₁₂", "lengths_Å": {"Si161–Si162": 2.34}, "stiff_vibrations_per_cm": [2206, 2215, 2215], "bonded_neighbours_Å": {"Si161": "Si170 2.34, Si174 2.34, Si166 2.34, Si162 2.34", "Si162": "H164 1.49, H165 1.49, H163 1.49, Si161 2.34"}, "loewdin_charges_e": {"Si161": -0.07, "Si162": 0.41, "mean of all atoms": 0.05}, "homo_lumo_gap_eV": {"r²SCAN+rVV10": 6.25, "HSE06-D3(BJ)": 6.84}}, {"state": "the adsorbed complex", "is": "a minimum off the path, the lowest that was found with the gas whole, which may lie at another site", "energy_eV": -0.53, "lengths_Å": {"Si161–Si162": 2.35, "Si162–H159": 2.71, "Si161–H159": 2.87}, "stiff_vibrations_per_cm": [2030, 2193, 2203, 2207], "bonded_neighbours_Å": {"H159": "Ge11 1.54", "Si161": "Si174 2.34, Si166 2.34, Si170 2.34, Si162 2.35", "Si162": "H163 1.49, H165 1.49, H164 1.49, Si161 2.35"}, "loewdin_charges_e": {"H159": -0.05, "Si161": -0.07, "Si162": 0.41, "mean of all atoms": 0.03}, "gap_eV": {"r²SCAN+rVV10": 1.77, "HSE06-D3(BJ)": 2.17}, "dipole_e_Å": 0.15}, {"state": "the surface after the step", "is": "a minimum", "lengths_Å": {"Si161–Ge11": 2.4}, "bonded_neighbours_Å": {"Ge11": "Si161 2.40, Ge27 2.46, Ge23 2.46, Ge12 2.51", "Si161": "Si174 2.33, Si170 2.35, Si166 2.35, Ge11 2.40"}, "loewdin_charges_e": {"Ge11": 0.0, "Si161": -0.03, "mean of all atoms": 0.03}, "gap_eV": {"r²SCAN+rVV10": 1.77, "HSE06-D3(BJ)": 2.16}, "band_edges_from_the_vacuum_eV": {"r²SCAN+rVV10": {"highest_filled": -5.12, "lowest_empty": -3.35}, "HSE06-D3(BJ)": {"highest_filled": -5.29, "lowest_empty": -3.13}}, "dipole_e_Å": 0.19}, {"state": "the leaving gas", "is": "a molecule of SiH₄", "lengths_Å": {"Si162–H159": 1.48}, "stiff_vibrations_per_cm": [2237, 2243, 2243, 2243], "bonded_neighbours_Å": {"H159": "Si162 1.48", "Si162": "H165 1.48, H163 1.48, H164 1.48, H159 1.48"}, "loewdin_charges_e": {"H159": -0.08, "Si162": 0.56, "mean of all atoms": 0.05}, "homo_lumo_gap_eV": {"r²SCAN+rVV10": 8.81, "HSE06-D3(BJ)": 9.02}}]}, "structures": {"about": "Positions in Å of the reacting groups and the atoms that hold them, with the vacuum along +z. The slab is periodic in its plane, so two bonded atoms may be printed a cell apart. The minima and saddles are r²SCAN+rVV10's.", "the surface before the step": "Ge11 8.75 8.00 15.33; Ge12 11.25 8.00 15.33; Ge23 8.12 6.00 14.07; Ge27 8.12 10.00 14.07; H159 8.22 8.00 16.77", "the surface after the step": "Ge11 8.71 8.00 15.38; Ge12 11.23 8.00 15.35; Ge23 8.12 6.01 14.07; Ge27 8.12 10.00 14.07; Si161 7.72 8.03 17.56; Si166 6.31 9.89 17.82; H167 6.99 10.98 18.57; H168 5.89 10.41 16.50; H169 5.09 9.49 18.58; Si170 6.35 6.14 17.89; H171 7.07 5.06 18.61; H172 5.16 6.53 18.68; H173 5.90 5.61 16.57; Si174 9.39 8.11 19.19; H175 10.25 6.90 19.11; H176 10.23 9.32 18.98; H177 8.79 8.18 20.55"}, "run_times": ["relaxations with the learned potential PET-MAD and D3(BJ) (160 atoms): 31 s on 8 vCPUs (AMD EPYC).", "search for the step's paths with the learned potential PET-MAD and D3(BJ), 2 runs (177 atoms): 8,222 to 24,091 s each on 16 vCPUs (AMD EPYC).", "search for the lowest product with the learned potential PET-MAD and D3(BJ) (177 atoms): 348 s on 16 vCPUs (Intel Xeon).", "r²SCAN+rVV10 relaxation in our DFT code, with the learned potential PET-MAD choosing the steps, 7 runs (160 to 177 atoms): 102 to 1,357 s each on 16 vCPUs (AMD EPYC, Intel Xeon).", "r²SCAN+rVV10 single point in our DFT code, with a search for lower electronic states, 7 runs (160 to 177 atoms): 247 to 571 s each on 16 vCPUs (AMD EPYC, Intel Xeon 6975P-C).", "r²SCAN+rVV10 relaxation of a molecule in our DFT code, with the learned potential PET-MAD choosing the steps, 2 runs (5 to 17 atoms): 25 to 81 s each on 8 vCPUs (Intel Xeon).", "r²SCAN+rVV10 single point of a molecule in our DFT code, with a search for lower electronic states, 2 runs (5 to 17 atoms): 21 to 62 s each on 8 vCPUs (AMD EPYC, Intel Xeon).", "rev-vdW-DF2 single point of a molecule in our DFT code, with a search for lower electronic states, 2 runs (5 to 17 atoms): 21 to 40 s each on 8 vCPUs (AMD EPYC 9755, Intel Xeon).", "RPBE single point of a molecule in our DFT code, with a search for lower electronic states, 2 runs (5 to 17 atoms): 10 to 18 s each on 8 vCPUs (AMD EPYC 9755, Intel Xeon).", "HSE06-D3(BJ) single point of a molecule in our DFT code, with a search for lower electronic states, 2 runs (5 to 17 atoms): 14 to 49 s each on 8 vCPUs (AMD EPYC, Intel Xeon).", "ωB97M-V single point of a molecule in our DFT code, with a search for lower electronic states, 2 runs (5 to 17 atoms): 64 to 479 s each on 8 vCPUs (AMD EPYC 9755, Intel Xeon).", "rev-vdW-DF2 single point in our DFT code, with a search for lower electronic states, 5 runs (160 to 177 atoms): 142 to 470 s each on 16 vCPUs (AMD EPYC, Intel Xeon, Intel Xeon 6975P-C).", "RPBE single point in our DFT code, with a search for lower electronic states, 5 runs (160 to 177 atoms): 141 to 996 s each on 16 vCPUs (AMD EPYC, Intel Xeon, Intel Xeon 6975P-C).", "HSE06-D3(BJ) single point in our DFT code, with a search for lower electronic states (160 atoms): 40 s on one H200.", "ωB97M-V single point in our DFT code, with a search for lower electronic states (160 atoms): 113 s on one H200.", "HSE06-D3(BJ) single point in our DFT code, with a search for lower electronic states, 3 runs (172 to 177 atoms): 41 to 53 s each on one H100.", "ωB97M-V single point in our DFT code, with a search for lower electronic states, 3 runs (172 to 177 atoms): 126 to 146 s each on one H100.", "r²SCAN+rVV10 force constants by finite differences in our DFT code, 5 runs (160 to 177 atoms): 1,222 to 5,402 s each on 16 vCPUs (AMD EPYC, Intel Xeon, Intel Xeon Platinum 8488C).", "r²SCAN+rVV10 force constants by finite differences in our DFT code, 2 runs (5 to 17 atoms): 61 to 520 s each on 8 vCPUs (AMD EPYC, Intel Xeon).", "r²SCAN+rVV10 search for saddles and their ends in our DFT code, with the learned potential PET-MAD choosing the steps (177 atoms): 10,741 s on 16 vCPUs (Intel Xeon).", "HSE06-D3(BJ) single point in our DFT code, with a search for lower electronic states (160 atoms): 1,156 s on 32 vCPUs (Intel Xeon).", "ωB97M-V single point in our DFT code, with a search for lower electronic states (160 atoms): 4,392 s on 32 vCPUs (AMD EPYC)."]}